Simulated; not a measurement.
{"formula": "MgBr2·2H2O", "space_group": "C2/m", "property": "refractive index and optical absorption", "method": {"name": "r²SCAN+rVV10 by independent particles, moved to HSE06's gap, without excitons, local fields, phonons or spin–orbit coupling", "program": "dft", "known_error": "In our tests on 54 crystals with direct gaps over 1.2 eV, it missed the refractive index measured below the gap by 3% on average, while Abbe numbers were about a quarter too high, and absorption near the edge was often only half the measured."}, "notes": ["Local fields would lower the index and the absorption most for light polarised perpendicular to its chains.", "The remaining notes are on the crystal's structure and ground state.", "The gap in r²SCAN+rVV10 is typically 20 to 30% too narrow, by our tests."], "caution": "Some of these results are doubtful; see the notes after them.", "structure": {"cell": {"a": 7.631, "b": 8.664, "c": 3.847, "beta": 98.45}, "sites": [["Mg", "2a", 0, 0, 0], ["O", "4g", 0, 0.2323, 0], ["H", "8j", 0.0793, 0.2993, 0.154], ["Br", "4i", 0.2496, 0, 0.556]], "relaxed_in": "r²SCAN+rVV10", "starting_structure": "a calculated one, made by putting other elements into a structure from the Materials Project or the Crystallography Open Database and relaxing it with the learned potential PET-OMat"}, "values": {"refractive_index_at_long_wavelengths": 1.68, "electronic_permittivity": 2.82, "refractive_index_at_589_nm": 1.7, "refractive_index_at_589_nm_by_polarisation": {"at 38° from c": 1.67, "along b": 1.68, "at 47° from a": 1.75}, "birefringence_at_long_wavelengths": 0.08, "birefringence_at_589_nm": 0.082, "abbe_number": 44, "onset_of_direct_absorption_at_1_per_μm_eV": 5.9, "onset_above_band_gap_eV": 0.08, "onset_of_direct_absorption_at_10_per_μm_eV": 6.71, "direct_absorption_at_589_nm_per_μm": 0, "efficiency_of_an_ideal_solar_cell_0.5_μm_thick_by_direct_absorption_percent": 0.0}, "ground_state": {"method": "r²SCAN+rVV10", "program": "dft", "energy_above_hull_meV_per_atom": 0, "magnetic_order": "none"}, "notes_on_the_results": {"notes": ["Every transition is moved up by 0.68 eV, which makes the least direct gap 5.81 eV, as in HSE06. That is also its band gap.", "The transition across r²SCAN+rVV10's least direct gap, at Γ, is allowed: its Kane energy 2|p|²/m is 3.10 eV, as a mean over polarisations.", "Some polarisation reaches 1 per μm at 5.83 eV, and at 6.23 eV all of them do, a spread of 0.40 eV. The first polarisation lies at 36° from a and the last at 43° from c, 89° apart.", "Up to 13 eV, the mean ε₂, smoothed by 0.1 eV, has a peak of 5.1 at 9.1 eV.", "Spin–orbit coupling, which is left out, narrows the band gap by 0.08 eV, and may move the onsets by as much.", "The onsets share the error of HSE06's gap. In our tests on crystals other than halides to which it gave 4 to 6 eV, HSE06 missed 14 measured band gaps by 0.4 eV on average, nearly always too narrow, and 28 edges of absorption by as much, either way."]}, "run_times": {"this_property": ["HSE06 single point with band energies (9 atoms, 45 k-points, bands at 7 k-points): 7 s on 16 vCPUs (AMD EPYC).", "r²SCAN+rVV10 single point with independent-particle optics (9 atoms, 144 k-points, 48 bands, k·p interpolation between the k-points): 24 s on 4 vCPUs (AMD EPYC).", "r²SCAN+rVV10 single point with independent-particle optics (9 atoms, 144 k-points, 1 k-point for the optics, 18 empty bands): 10 s on 4 vCPUs (AMD EPYC).", "Together these used 4.1 vCPU-minutes."]}}